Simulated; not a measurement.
{"material": "amorphous Si₆₈Al₂₁B₁₁ oxide", "nominal_atomic_percent": {"Al": 7.39, "B": 3.87, "O": 64.79, "Si": 23.94}, "how_its_cells_were_made": "The learned potential PET-MAD-S 1.6 cooled 6 melts of about 100 atoms (starting temperature 3900 to 4500 K) at 110 to 120 K/ps, with its pressure corrected to DFT's, to 45% of their starting temperature, and then to 300 K in a few ps. VASP, in r²SCAN+rVV10 without spin, then relaxed each glass's atoms and volume at 0 K. Springs kept the hot anions from pairing. So fast a quench leaves more disorder than a real glass has, and the composition may really crystallise or unmix.", "caution": "Some of these results are doubtful; see the notes after them.", "cell": "Number 3 of 6. One cell's values scatter about the glass's.", "atoms_in_the_cell": {"Al": 7, "B": 5, "O": 66, "Si": 24}, "structure": {"method": "A learned potential's quench, last relaxed in r²SCAN+rVV10 by our DFT code.", "cubic_cell_side_angstrom": 11.279, "positions_angstrom": {"Al": [[6.01, 3.29, 5.62], [8.37, 1.86, 10.97], [3.85, 4.91, 1.45], [3.53, 4.85, 9.58], [8.18, 10.91, 8.91], [9.74, 9.92, 6.83], [5.53, 0.84, 3.57]], "B": [[6.37, 3.86, 0.65], [0.15, 7.33, 9.05], [1.8, 5.83, 7.86], [2.91, 7.15, 0.12], [10.88, 3.26, 0.66]], "O": [[1.79, 10.64, 4.56], [6.6, 0.71, 2.2], [4.64, 4.4, 5.57], [5.1, 5.41, 9.02], [9.93, 10.42, 8.77], [9.88, 6.79, 1.34], [2.48, 2.04, 9.67], [6.48, 2.43, 7.07], [8.41, 10.1, 2.46], [7.03, 9.81, 9.46], [0.12, 10.05, 6.38], [3.4, 6.62, 10.17], [8.65, 6.29, 8.39], [8.36, 8.13, 10.96], [9.27, 8.29, 6.92], [6.83, 6.6, 4.29], [10.75, 11.04, 3.27], [6.85, 7.1, 6.84], [1.15, 8.12, 4.75], [2.69, 9.12, 6.55], [6.67, 9.11, 5.26], [0.11, 9.84, 11.09], [8.95, 10.39, 5.03], [0.81, 8.58, 2.13], [8.93, 5.95, 5.74], [4.06, 0.18, 2.96], [0.52, 8.61, 8.77], [4.43, 7.95, 8.13], [5.02, 2.4, 4.3], [0.89, 2.87, 0.34], [0.58, 6.33, 8.25], [3.16, 6.48, 1.24], [8.26, 0.23, 0.21], [3.26, 1.67, 0.89], [2.2, 8.28, 11.22], [7.05, 2.9, 0.25], [5.82, 7.67, 10.4], [8.02, 10.77, 7.11], [1.28, 11.05, 9.06], [0.32, 3.55, 6.66], [2.29, 10.54, 1.17], [8.67, 5.47, 10.77], [1.59, 1.2, 2.76], [9.16, 2.6, 7.21], [9.83, 2.64, 0.09], [6.5, 0.37, 4.96], [0.1, 6.22, 3.28], [7.36, 4.01, 4.87], [8.88, 5.24, 3.18], [4.57, 7.55, 5.53], [10.67, 7.07, 10.16], [10.77, 4.27, 1.57], [3.58, 4.21, 2.97], [6.5, 9.66, 0.77], [0.32, 1.53, 5.05], [7.64, 3.88, 8.96], [2.42, 3.09, 5.0], [2.58, 6.49, 6.94], [5.6, 4.77, 1.06], [10.06, 8.48, 3.71], [2.26, 4.7, 8.47], [11.25, 1.94, 8.7], [2.01, 1.55, 7.12], [3.27, 4.03, 11.16], [7.97, 1.4, 9.2], [10.22, 4.28, 8.9]], "Si": [[10.57, 3.13, 7.84], [2.39, 2.59, 11.18], [9.38, 6.91, 11.11], [9.55, 10.0, 3.54], [10.22, 5.57, 2.35], [3.54, 7.76, 6.76], [1.41, 9.48, 5.62], [7.4, 10.86, 1.43], [0.25, 7.83, 3.45], [1.31, 2.46, 5.95], [0.11, 10.01, 9.46], [8.8, 4.96, 9.25], [1.46, 1.31, 8.62], [7.98, 5.43, 4.51], [1.32, 9.33, 0.81], [7.38, 10.52, 5.6], [7.74, 2.57, 8.0], [0.77, 0.46, 3.93], [4.86, 6.98, 9.33], [3.84, 3.61, 4.42], [6.92, 8.83, 10.72], [8.47, 6.94, 6.94], [2.86, 0.53, 2.0], [6.18, 7.57, 5.43]]}}, "density": {"method": "The volume that VASP's r²SCAN+rVV10 gave after the learned potential's quench.", "known_error": "It was 4% from the measured density (root mean square) in 45 oxide glasses and dense films.", "g_per_cm3": 2.28}, "thermal_conductivity": {"method": "Calculated by the harmonic theory of Allen and Feldman, in r²SCAN+rVV10 without spin, by our plane-wave PAW DFT code. That relaxed the cell's atoms again at its volume, to 0.003 eV/Å, and found its force constants by perturbation theory, at 500 eV and Γ. They were interpolated to 4×4×4 wavevectors, with the long-ranged forces of the Born charges. A mode's diffusivity sums its couplings to the others by the heat flux, and we gave that sum's delta function a Gaussian's standard deviation of 1.5 meV, which is four spacings of the lower half of the modes. The modes have Bose–Einstein statistics, and the structure is frozen at every temperature. Anharmonicity, the long free paths of sound waves, any electrons' heat and a film's interfaces are left out.", "known_error": "It usually reads low, and it failed its check on films. For about 55 bulk oxide glasses at room temperature, it gave a median 0.8 of the measured value, and 0.65 to 1.1 for eight in ten. About a quarter of those were measured as diffusivities, which we multiplied by our own heat capacities. For 19 oxide and nitride films the median was 0.8 too, but that range was 0.5 to 1.6, and it predicted the changes between one laboratory's films no better than assuming none. In–Zn and In–Ga–Zn oxides read 0.45 to 0.75, and no oxide of Hf or Zr could be checked. Other temperatures are nearly unchecked, and the cold values can be much lower still, as Si₃N₄'s was at 100 K.", "at_300_k_w_per_m_k": 0.897, "along_x_y_and_z_at_300_k_w_per_m_k": [0.896, 0.829, 0.967], "by_temperature_w_per_m_k": {"100 K": 0.447, "150 K": 0.621, "200 K": 0.743, "250 K": 0.831, "300 K": 0.897, "400 K": 0.988, "500 K": 1.04, "600 K": 1.08}}, "dielectric_response": {"method": "Perturbation theory in r²SCAN+rVV10 by our DFT code, on a shifted 2×2×2 mesh, with the ions' part from the harmonic modes at Γ. One soft mode can dominate that part in a cell.", "known_error": "These weren't themselves checked against measurements. In 356 oxide cells both constants were a median 2% above those of a method in VASP, whose static constant erred by about 25% against measured oxides. That one was 1.6 to 1.8 times too high for five of nine films with much La or Zr, and only 0.4 to 0.6 of the four highest measured constants, those of Nb₂O₅, SrTa₂O₆, LaLuO₃ and a bismuth borate.", "electronic_dielectric_constant": 2.22, "static_dielectric_constant": 4.26, "mean_born_charges_e": {"Al": 2.71, "B": 2.18, "O": -1.61, "Si": 3.17}}, "notes_on_the_results": {"caution": ["In this cell, as last relaxed in r²SCAN+rVV10 by our DFT code, boron has only two neighbours within 2 Å at 1 of 5 sites. The learned potential's fast quench often leaves such atoms, which a real glass needn't have. In r²SCAN+rVV10, cells with them typically have a harmonic mode at 1,800 to 2,100 cm⁻¹, which cells without them lack."]}, "run_times": ["r²SCAN+rVV10 relaxation, perturbation theory with a field and Allen–Feldman sums in our DFT code (102 atoms): 483 s on 16 vCPUs (AMD EPYC)."]}